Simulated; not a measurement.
{"formula": "Y2AgGe2", "space_group": "C2/m", "property": "electric field gradients and quadrupole couplings", "method": {"name": "r²SCAN", "program": "dft", "known_error": "In our tests on 74 crystals, none a known magnet or with a U, 83 quadrupole couplings lay typically 10% from the measured ones, but small ones can be far off, and in four salts with nearly degenerate d orbitals Fe's Mössbauer splittings were mostly 1.6 to 3 times too large."}, "notes": ["The gradients are for atoms at rest. Vzz is the tensor's principal value of largest size. A coupling is the size of eQVzz/h, for the isotope's tabulated quadrupole moment Q (Stone, IAEA, INDC(NDS)-0833, 2021). A site's number counts its element's sites in the structure's order.", "The gradients are those of the magnetic state, whose order, uneven filling of the orbitals or slight distortion can give a site a gradient or an asymmetry that the structure's symmetry forbids. Where it makes a site's atoms differ, the largest is given. An NQR line leaves out the hyperfine field of that order, which would split it."], "caution": "Some of these results are doubtful; see the notes after them.", "values": {"sites": {"Y1": {"Vzz_1e21_V_per_m2": 3.22, "asymmetry": 0.04}, "Y2": {"Vzz_1e21_V_per_m2": -3.34, "asymmetry": 0.27}, "Ag": {"Vzz_1e21_V_per_m2": -3.2, "asymmetry": 0.67}, "Ge1": {"Vzz_1e21_V_per_m2": 9.85, "asymmetry": 0.21, "Vzz_axis": "at 16° to its shortest bond (to Ge)", "isotope": "73Ge", "quadrupole_coupling_size_MHz": 46.7, "highest_NQR_line_MHz": 7.75}, "Ge2": {"Vzz_1e21_V_per_m2": -9.42, "asymmetry": 0.91, "Vzz_axis": "along b", "isotope": "73Ge", "quadrupole_coupling_size_MHz": 44.7, "highest_NQR_line_MHz": 6.92}}}, "structure": {"cell": {"a": 10.98, "b": 4.313, "c": 10.334, "beta": 117.99}, "sites": [["Y", "4i", 0.0014, 0, 0.179], ["Y", "4i", 0.1875, 0, 0.6015], ["Ag", "4i", 0.2809, 0, 0.1398], ["Ge", "4i", 0.3692, 0, 0.9263], ["Ge", "4i", 0.4737, 0, 0.611]], "relaxed_in": "r²SCAN", "starting_structure": "a calculated one from the Alexandria database"}, "ground_state": {"method": "r²SCAN", "program": "dft", "energy_above_hull_meV_per_atom": 69, "magnetic_order": "ferromagnetic", "kind_of_order_is_decided_in_this_method": false}, "notes_on_the_results": {"notes": ["By Löwdin's projections, Ge1's p orbital along the axis of Vzz holds 0.94 electrons, and the two across it 1.18 each on average; Ge2's p orbital along the axis of Vzz holds 1.18 electrons, and the two across it 1.02 each on average. These counts move charge from anions to cations, so they compare only between sites with like neighbours, and to about 0.03 electron. In our tests such counts followed large changes of a gradient, but not always those of about 10%.", "At Y1, Y2 and Ag, a coarser mesh of k-points may change the gradient by up to a quarter, or by 0.04 × 10²¹ V/m² where it is small.", "Where the asymmetry is near 1, Vzz's sign and axis say little.", "The remaining notes are on the crystal's structure and ground state.", "The magnetic order is undecided, since a rougher run with opposed spins, which are slight within the atomic spheres, ended near or below parallel spins and wasn't followed up. DFT often gives a metal weak moments that the real one lacks, so this one's may not be real."]}, "run_times": {"this_property": ["r²SCAN single point with electric field gradients, 2 runs (10 atoms, spin-polarised): 2.7 min (960 k-points) and 6.5 min (2,304 k-points) on 16 vCPUs (Intel Xeon).", "r²SCAN single point (10 atoms, 480 k-points, spin-polarised): 35 s on 16 vCPUs (AMD EPYC).", "Together these used 2.6 vCPU-hours."]}}